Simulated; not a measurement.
{"formula": "Ba3ZnSb2O9", "space_group": "P6_3/mmc", "property": "the electronic and static permittivities, Born charges and optical vibrations at Γ", "method": {"name": "the dielectric response, starting from the crystal as relaxed in B3LYP", "program": "our DFT code", "run_in": "B3LYP", "by_quantity": ["birefringence: B3LYP, of the electrons alone, at long wavelengths; in size", "refractive index: B3LYP, of the electrons alone, at long wavelengths"], "in_general": "Perturbation theory gives the electronic permittivity and, except in most magnets, the Born charges. Where it can't take the ground state's functional, another stands in. Harmonic vibrations give the ions' part. Against measurements, r²SCAN's electronic permittivity was typically 5% off (HSE06's 2%), at worst 31% high or 66% low, and the top frequency 3%. Across 120 crystals, r²SCAN's static permittivity was typically 4% off below 20, and 21% above. Our DFT code gives the electrons' response and force constants. A repeat uses VASP. Our own scripts take slopes where runs give only forces or Berry phases, impose symmetry and sum rules, find the modes, and apply Gonze and Lee's formulas.", "caveats": ["Our DFT code calculated the response to a field and the vibrations at Γ by perturbation theory in B3LYP, for the relaxed crystal. The force constants come from a coarser k-mesh than usual, and are corrected by the change that r²SCAN shows between the two. The field's k-mesh was a little too coarse. So the response is corrected by two thirds of the change that r²SCAN shows from that mesh to a converged one, since HSE06's electronic permittivity changed by about that share in our tests.", "Those differ slightly, which adds to the error of any difference between the runs, and can by itself fail a check."]}, "caution": "Some of these results are doubtful; see the notes after them.", "structure": {"cell": {"a": 5.933, "c": 14.67}, "sites": [["Ba", "2b", 0, 0, 0.25], ["Ba", "4f", "1/3", "2/3", 0.0877], ["Zn", "2a", 0, 0, 0], ["Sb", "4f", "1/3", "2/3", 0.6519], ["O", "6h", 0.5201, 0.0402, 0.25], ["O", "12k", 0.1705, 0.341, 0.5849]], "relaxed_in": "B3LYP", "starting_structure": "a measured one from the Crystallography Open Database"}, "values": {"electronic_permittivity": 3.75, "static_permittivity": null, "refractive_index": 1.935, "birefringence": 0.037, "lowest_optical_vibration_at_Γ_in_cm⁻¹": -43, "highest_vibration_at_Γ_without_the_longitudinal_shift_in_cm⁻¹": 741, "highest_vibration_at_Γ_with_the_longitudinal_shift_in_cm⁻¹": 741}, "notes_on_the_results": {"notes": ["Our DFT code calculated the response to a field and the vibrations at Γ by perturbation theory in B3LYP, for the relaxed crystal. The force constants come from a coarser k-mesh than usual, and are corrected by the change that r²SCAN shows between the two. The field's k-mesh was a little too coarse. So the response is corrected by two thirds of the change that r²SCAN shows from that mesh to a converged one, since HSE06's electronic permittivity changed by about that share in our tests. Uncorrected, its mean is 3.73.", "Electronic permittivity ε∞, with the ions held: 3.70 in the plane of a and b and 3.84 along c, with a mean of 3.75. Well below the gap and above the vibrations, the mean gives a refractive index of 1.935, and the birefringence is 0.037, with the higher index for a field along c.", "Born charges in e, as means over directions: Ba1 +2.69, Ba2 +2.78, Zn +2.91, Sb +4.20 (principal values +3.86, +3.86 and +4.87), O1 −2.11 (principal values −2.53, −2.07 and −1.74), O2 −2.20 (principal values −2.91, −1.86 and −1.84).", "The static permittivity is too unsure to count as a result. A vibration at Γ is imaginary, at 43i cm⁻¹, so in B3LYP the crystal would distort, unless zero-point motion or heat holds it. The ions' response holds only at a minimum. Moving the atoms along the vibration at 43i cm⁻¹ would lower the space group to P6_3/m. As calculated, the static permittivity would be 23.5 in the plane of a and b and 31.5 along c, with a mean of 26.2.", "Optical vibrations at Γ, without the longitudinal shift, run from 43i to 741 cm⁻¹, and number 87. Other imaginary ones lie at 37i cm⁻¹. The lowest one's kinetic energy is 100% O, and the highest one's 94% O. With the field that a long polar wave brings, the polar vibrations reach 712 cm⁻¹ at most, so the highest frequency is still the 741 of one that isn't polar.", "By site, the lowest vibration's kinetic energy is 80% O2 and 20% O1."], "on_the_method": {"caveats": ["The static permittivity is too unsure to count as a result. A vibration at Γ is imaginary, at 43i cm⁻¹, so in B3LYP the crystal would distort, unless zero-point motion or heat holds it.", "Other imaginary ones lie at 37i cm⁻¹."]}}, "run_times": {"this_calculation": ["Our DFT code, B3LYP DFPT Γ-point phonons with their ground state (30 atoms, 18 k-points): 52 min on 32 vCPUs (Intel Xeon).", "Our DFT code, r²SCAN DFPT Γ-point phonons with their ground state, 2 runs (30 atoms): 42 s (18 k-points) and 67 s (50 k-points) on 16 vCPUs (AMD EPYC).", "Our DFT code, B3LYP single point (30 atoms, 18 k-points): 25 s on 16 vCPUs (AMD EPYC).", "Our DFT code, B3LYP DFPT permittivity and Born charges with their ground state (30 atoms, 18 k-points): 5.8 min on 32 vCPUs (AMD EPYC).", "Our DFT code, r²SCAN DFPT permittivity and Born charges with their ground state (30 atoms, 18 k-points): 50 s on 16 vCPUs (AMD EPYC).", "Our DFT code, r²SCAN DFPT permittivity and Born charges with their ground state (30 atoms, 50 k-points, 50-point k-mesh for the density and further k-points of its own for the field's response): 30 s on 16 vCPUs (AMD EPYC).", "Together these used 32 vCPU-hours."]}}